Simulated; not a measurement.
{"formula": "Cs2Sr2IrO6", "space_group": "C2/m", "property": "relaxed structure and formation energy", "method": {"name": "r²SCAN", "program": "dft", "known_error": "On oxides and halides in our tests, it missed measured formation enthalpies by 0.07 eV per atom and volumes by 1% on average. Its competing phases and elements may have used any of our builds. Put on one zero, their energies agreed within 0.13 meV per atom in nine of ten, but about one magnetic run in fifty ended in another state."}, "notes": ["A learned potential took the relaxation's first steps, and DFT finished it. No distortion of lower symmetry was looked for, except any that an order of spins or orbitals brings, so the crystal may be unstable against one.", "The values with spin–orbit coupling rest on a further run, with no atom moved and the spins started along c. All the others leave it out.", "The hull is built from a list of measured and predicted phases of these elements, in the same method. Most of those were relaxed by a learned potential and then loosely by DFT, which in a few left the potential's cell as it was.", "In our tests the cohesive energies of 22 transition metals missed by 0.4 eV per atom on average, and a compound carries its elements' errors in proportion.", "A label such as O1 counts that element's sites, in the structure's order.", "The formation energy is relative to bcc Cs, fcc Sr (ferromagnetic in r²SCAN, unlike the real metal; the moments lower that metal by about 8 meV per Sr atom), fcc Ir and O₂ molecules.", "Our list of phases has no other structure of this formula, so none was compared.", "Its gap is called direct or indirect in the zone of the magnetic cell, which is twice as large as the crystal's primitive cell and folds its bands.", "With spin–orbit coupling a gap in r²SCAN is usually too narrow, so it needn't be nearer the real one than the gap without.", "The magnetic orders were compared without spin–orbit coupling, which is strong on Ir, and can change which is lowest.", "r²SCAN can choose the wrong magnetic order, or give one to a crystal that really has none."], "caution": "Some of these results are doubtful; see the notes after them.", "structure": {"cell": {"a": 6.168, "b": 10.386, "c": 7.073, "beta": 105.43}, "sites": [["Cs", "4g", 0, 0.1681, 0], ["Sr", "4h", 0, 0.3368, 0.5], ["Ir", "2c", 0, 0, 0.5], ["O", "4i", 0.2112, 0, 0.3345], ["O", "8j", 0.1833, 0.1357, 0.6582]], "relaxed_in": "r²SCAN", "before_relaxation": {"source": "a calculated one from the Alexandria database", "space_group": "C2/m", "cell": {"a": 6.219, "b": 10.498, "c": 7.143, "beta": 105.1}, "sites": [["Cs", "4g", 0, 0.167, 0], ["Sr", "4h", 0, 0.3366, 0.5], ["Ir", "2c", 0, 0, 0.5], ["O", "4i", 0.2136, 0, 0.3338], ["O", "8j", 0.1833, 0.1364, 0.6586]]}}, "values": {"formation_energy_eV_per_atom": -1.867, "energy_above_hull_meV_per_atom": 64, "cohesive_energy_eV_per_atom": 4.51, "band_gap_eV": 1.14, "gap_is_direct": true, "least_direct_gap_eV": 1.14, "density_g_per_cm3": 5.54, "volume_Å3_per_atom": 19.85, "magnetic_order": "antiferromagnetic", "kind_of_order_is_decided_in_this_method": true, "net_moment_μB_per_formula_unit": 0.0, "formation_energy_with_spin_orbit_eV_per_atom": -1.875, "band_gap_with_spin_orbit_eV": 0.91, "dimensions_of_bonding": 3, "is_polar": false, "nearest_neighbours_Å": {"Ir–O": 1.96, "Sr–O": 2.49, "Cs–O": 2.95}, "neighbours": {"Cs": "6 O (4 at 2.95 and 2 at 3.36 Å)", "Sr": "6 O (2 at 2.49 and 4 at 2.51 Å)", "Ir": "6 O (4 at 1.96 and 2 at 1.97 Å) [IrO₆ octahedron]", "O1": "1 Ir at 1.97 Å, 2 Sr at 2.51 Å and 2 Cs at 2.95 Å", "O2": "1 Ir at 1.96 Å, 2 Sr at 2.49 and 2.51 Å and 2 Cs at 2.95 and 3.36 Å"}, "shortest_distances_of_other_pairs_Å": {"Sr–Sr": 3.39, "Cs–Cs": 3.49, "Sr–Ir": 3.5, "Cs–Ir": 3.94, "Cs–Sr": 3.95}, "lowest_mixture_of_other_formulas": [{"formula": "Sr3IrO6", "space_group": "P1", "share_of_atoms": 0.303, "formation_energy_eV_per_atom": -2.306, "structure_is_by_analogy": true}, {"formula": "Cs3IrO5", "space_group": "Cmcm", "share_of_atoms": 0.273, "formation_energy_eV_per_atom": -1.322, "structure_is_from": "our own calculations"}, {"formula": "Cs3IrO4", "space_group": "I4/mmm", "share_of_atoms": 0.242, "formation_energy_eV_per_atom": -1.366, "structure_is_from": "Alexandria"}, {"formula": "SrO", "space_group": "Fm-3m", "share_of_atoms": 0.182, "formation_energy_eV_per_atom": -2.976, "structure_is_from": "the Materials Project"}], "energy_above_that_mixture_meV_per_atom": 64}, "notes_on_the_results": {"notes": ["Through its 6 O, Sr shares edges with 3 Sr and 3 Ir. Through its 6 O, Ir shares edges with 6 Sr. That count leaves out Cs.", "Without a U, the gap in r²SCAN of a compound with moments on an open d shell can be several times too narrow."]}, "run_times": {"relaxation_and_ground_state": ["The learned potential PET-MAD, first guess at the structure, which DFT may not use (11 atoms): 15 s on 4 vCPUs (AMD EPYC).", "r²SCAN single point, 4 runs (11 atoms): from 14 s (63 k-points, light settings) to 22 s (4×4×4 k-mesh, spin-polarised, light settings) on 4 vCPUs (Intel Xeon), summing to 74 s.", "r²SCAN single point, 9 runs (spin-polarised): from 10 s (22 atoms, 32 k-points, light settings) to 45 s (22 atoms, 96 k-points) on 16 vCPUs, summing to 2.8 min.", "r²SCAN relaxation (11 atoms, 100 k-points, spin-polarised, 4 steps): 15 s on 16 vCPUs (Intel Xeon).", "r²SCAN single point with band energies, 4 runs (22 atoms, spin-polarised): from 11 s (18 k-points, bands at 10 k-points) to 59 s (96 k-points, bands at 82 k-points) on 16 vCPUs (Intel Xeon), summing to 2.5 min.", "r²SCAN+SOC single point with band energies, 2 runs (22 atoms, 18 k-points): 41 s (bands at 10 k-points) and 65 s (with a search for the band edges over many further k-points) on 16 vCPUs (Intel Xeon).", "Together these used 2.1 vCPU-hours."]}}